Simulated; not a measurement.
{"formula": "Ca4AuGe3", "space_group": "Pmm2", "property": "Bader charges", "method": {"name": "r²SCAN, with Bader's analysis of the density", "program": "our DFT code", "known_error": "In our tests on over 100 crystals, our DFT code's and VASP's mean charges of an element differed by 0.01 e in the median, and by about 0.3 e at most, in perchlorates, where our DFT code's match a calculation with all the electrons."}, "notes": ["Sites are numbered by element in the order of the structure's list, and are given only where an element's atoms differ by 0.05 e or more.", "A Bader charge is not an oxidation state: in a salt it's usually smaller, and in an alloy it also counts how the atoms share the space.", "Our own script averages the atoms' charges, and gives any maximum of the density on a bond between two like atoms of a non-metal or metalloid to those atoms.", "Electrons between the atoms, as in an electride, count as an atom's unless the density has a maximum there.", "The values leave out spin–orbit coupling."], "structure": {"cell": {"a": 4.038, "b": 4.477, "c": 11.094}, "sites": [["Ca", "1a", 0, 0, 0], ["Ca", "1b", 0, 0.5, 0.4997], ["Ca", "1c", 0.5, 0, 0.7203], ["Ca", "1d", 0.5, 0.5, 0.2204], ["Au", "1a", 0, 0, 0.2812], ["Ge", "1b", 0, 0.5, 0.7867], ["Ge", "1c", 0.5, 0, 0.4408], ["Ge", "1d", 0.5, 0.5, 0.9297]], "relaxed_in": "r²SCAN", "starting_structure": "a calculated one from the Alexandria database"}, "values": {"mean_charges_e": {"Ca": 1.37, "Au": -1.62, "Ge": -1.29}, "charges_of_unlike_sites_e": {"Ge1": -1.28, "Ge2": -1.34, "Ge3": -1.25}, "mean_basin_volumes_Å3": {"Ca": 15.2, "Au": 37.6, "Ge": 34.1}}, "ground_state": {"method": "r²SCAN", "program": "our DFT code", "energy_above_hull_meV_per_atom": 50, "magnetic_order": "none"}, "run_times": {"this_property": ["Our DFT code, r²SCAN single point with Bader charges (8 atoms, 432 k-points, spin-polarised): 51 s on 16 vCPUs (AMD EPYC)."]}}